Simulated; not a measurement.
{"formula": "CuFeSe2", "space_group": "P-42m", "property": "relaxed structure and ground state", "method": {"name": "PBE0", "program": "dft", "in_general": "The crystal is relaxed with density functional theory in a plane-wave PAW code, using PBE0, a hybrid functional with a quarter of exact exchange, with spin. DFT starts from a learned potential's guess (PET-MAD or PET-OMat) where that lies near the starting structure, and from the starting structure too where the guess goes far. A few collinear magnetic orders are tried wherever a moment survives, and the relaxation keeps the starting symmetry unless such an order lowers it. All this is at 0 K, for perfectly ordered crystals, without zero-point energy, spin–orbit coupling, a Hubbard U or long-range dispersion forces. Here r²SCAN relaxes each crystal first and searches its magnetic orders. PBE0 then relaxes it again on a coarser k-mesh, and its energy is corrected to the usual mesh by the change that r²SCAN shows between the two. In HSE06, where we tested it, that leaves an error of about 2 meV per atom in an insulator, and up to 20 in a metal. Where both functionals give a crystal no moments and a gap of over 0.15 eV, and r²SCAN shows that the coarser mesh displaces its structure, that is corrected in the same way.", "caveats": ["X-rays barely tell Cu from Fe. Here Fe is on two sites in equal numbers, as Mössbauer spectra show. The structure was published in P-42c, but lies within 0.1 Å of one in P-42m with half the cell."]}, "caution": "Some of these results are doubtful; see the notes after them.", "structure": {"cell": {"a": 5.65, "c": 5.717}, "sites": [["Cu", "2e", 0.5, 0, 0], ["Fe", "1a", 0, 0, 0], ["Fe", "1c", 0, 0, 0.5], ["Se", "4n", 0.2415, 0.2415, 0.2509]], "relaxed_in": "PBE0", "starting_structure": "a guess, made by exchanging Cu and Fe in an entry of the Crystallography Open Database", "before_relaxation": {"space_group": "P-42c", "cell": {"a": 5.53, "c": 11.049}, "sites": [["Fe", "2a", 0, 0, 0.25], ["Fe", "2e", 0, 0, 0], ["Cu", "4m", 0, 0.5, 0.0001], ["Se", "8n", 0.2487, 0.2597, 0.1254]]}}, "values": {"volume_Å3_per_atom": 22.81, "density_g_per_cm3": 5.05, "formation_energy_eV_per_atom": -0.479, "band_gap_eV": 2.21, "least_direct_gap_eV": 2.27, "magnetic_order": "antiferromagnetic", "net_spin_moment_μB_per_formula_unit": 0.0, "largest_atomic_spin_moment_μB": 3.65}, "notes_on_the_results": {"notes": ["Relaxed CuFeSe₂: space group P-42m, 8 atoms in the primitive cell, 22.81 Å³ per atom, 5.05 g/cm³", "The crystal began in space group P-42c with 16 atoms in the primitive cell, and ended within 0.03 Å of this higher symmetry.", "Neighbours: Cu has 4 Se at 2.46 Å and 2 Fe at 2.83 Å [CuSe₄ tetrahedron]. Fe1 has 4 Se at 2.40 Å, 4 Cu at 2.83 Å and 2 Fe at 2.86 Å [FeSe₄ tetrahedron]. Fe2 has 4 Se at 2.40 Å and 2 Fe at 2.86 Å [FeSe₄ tetrahedron]. Se has 2 Fe at 2.40 Å and 2 Cu at 2.46 Å. The shortest Cu–Cu distance is 4.00 Å.", "DFT ends in this structure both from the starting structure and from a learned potential's guess.", "Formation energy: −0.479 eV per atom, from fcc Cu (space group Fm-3m), ferromagnetic bcc Fe (space group Im-3m) and trigonal Se (space group P3_121).", "Magnetism: antiferromagnetic, with no net moment. Spins are opposed in all of the Fe1–Fe2 pairs at 2.86 Å. The spins form alternating (102) layers, 2.6 Å apart. The moments within atomic spheres, whose radii are about 0.4 of each atom's shortest bond and so grow with it, are Fe2 ±3.65; Fe1 ±3.55; Cu ±0.04 and 0.00 μB. r²SCAN searched the magnetic orders from 16 collinear starts, and its best with opposed spins was then relaxed in PBE0, as were parallel spins. In PBE0 it lies 589 meV per Fe below them, give or take 80 on these k-meshes. Only one of the two has a gap, so they may differ in the state of their orbitals and not just in the coupling of their spins. So that difference isn't given as the energy between orders. In r²SCAN itself, the best order with opposed spins lies 374 meV per Fe below parallel spins.", "r²SCAN had relaxed the crystal to 21.46 Å³ per atom.", "In our tests HSE06 gave gaps of over 1 eV to several magnetic chalcogenides of V to Ni that may really be metals. So this one's gap may be false too, and its energy and structure are less sure than usual.", "The first relaxation, in r²SCAN, removed the written distortion, so PBE0 was also started from the starting structure. That start ended within 4 meV per atom of the first, which is too near to rank them on these k-meshes. The first one's result is given.", "Band gap (PBE0): 2.21 eV, indirect. The least direct gap is 2.27 eV. That is in the zone of the magnetic cell, which is twice as large as the crystal's primitive cell and folds its bands. On this structure r²SCAN's gap is 0.58 eV, and its least direct gap is 0.78 eV."], "on_the_method": {"caveats": ["In our tests HSE06 gave gaps of over 1 eV to several magnetic chalcogenides of V to Ni that may really be metals. So this one's gap may be false too, and its energy and structure are less sure than usual."]}}, "run_times": {"this_calculation": ["The learned potential PET-OMat, first guess at the structure, which DFT may not use (16 atoms): 8 s on 4 vCPUs (Intel Xeon).", "r²SCAN single point, 26 runs: from 10 s (16 atoms, 8 k-points, spin-polarised) to 89 s (16 atoms, 128 k-points, spin-polarised, light settings) on 4 vCPUs (AMD EPYC), summing to 14 min.", "r²SCAN single point, 28 runs (spin-polarised): from 20 s (16 atoms, 75 k-points, light settings) to 1.7 min (16 atoms, 100 k-points, light settings) on 16 vCPUs, summing to 21 min.", "r²SCAN relaxation, 7 runs: from 17 s (16 atoms, 75 k-points, spin-polarised, 4 steps) to 4.0 min (32 atoms, 32 k-points, spin-polarised, 6 steps) on 16 vCPUs, summing to 8.9 min.", "PBE0 single point, 2 runs (32 atoms, spin-polarised): 64 s (4 k-points) and 89 s (8 k-points) on 32 vCPUs.", "PBE0 single point (16 atoms, 18 k-points, spin-polarised): 62 s on 16 vCPUs (AMD EPYC).", "PBEsol+U single point, 4 runs (spin-polarised): from 8 s (16 atoms, 8 k-points) to 17 s (32 atoms, 4 k-points) on 4 vCPUs (AMD EPYC), summing to 49 s.", "PBE0 single point, 2 runs (32 atoms, spin-polarised): 4.2 min (4 k-points) and 6.7 min (8 k-points) on 32 vCPUs (AMD EPYC).", "PBE0 single point, 4 runs (16 atoms, spin-polarised): from 2.5 min (8 k-points) to 11 min (16 k-points) on 16 vCPUs, summing to 25 min.", "PBEsol+U single point, 5 runs (16 atoms, 8 k-points, spin-polarised): 16 s to 1.7 min each on 4 vCPUs (AMD EPYC), summing to 3.1 min.", "PBEsol+U search for the lowest filling of the orbitals, 2 runs (16 atoms, 8 k-points, spin-polarised, light settings): 98 s to 2.1 min each on 4 vCPUs (AMD EPYC).", "PBE0 relaxation, 2 runs (32 atoms, spin-polarised, 5 steps): 1.9 min (4 k-points) and 3.8 min (8 k-points) on 32 vCPUs.", "PBE0 relaxation, 2 runs (16 atoms, spin-polarised): 8.5 min (8 k-points, 5 steps) and 41 min (16 k-points, 6 steps) on 16 vCPUs (AMD EPYC).", "r²SCAN single point with band energies, 3 runs (16 atoms, 100 k-points, spin-polarised): from 21 s (bands at 7 k-points) to 68 s (bands at 95 k-points) on 16 vCPUs, summing to 2.3 min.", "PBE0 single point with band energies (16 atoms, 18 k-points, bands at 6 k-points, spin-polarised): 2.2 min on 16 vCPUs (Intel Xeon).", "Together these used 41 vCPU-hours."]}}